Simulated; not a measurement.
{"formula": "Ba4Ta2O9", "space_group": "P6_3/m", "property": "spin–orbit splittings at the band edges", "method": {"name": "r²SCAN with spin–orbit coupling", "program": "dft", "known_error": "In our tests on 11 semiconductors with no atom heavier than tellurium, r²SCAN's split-off energies were typically 5% under the measured ones (in Carrier and Wei, arXiv:cond-mat/0403409), while its gaps are usually too narrow, and its spin splittings have had only one test against measurement (Sakano et al., arXiv:1205.3005)."}, "notes": ["The bands, and so the gap, were made self-consistent with spin–orbit coupling, with no atom moved.", "The crystal has an inversion, which with time reversal keeps every level twofold, so no band's spins are split.", "The remaining notes are on the crystal's structure and ground state.", "In a wide-gap oxide of Ti, V, Nb, Ta, Mo or W, the gap in r²SCAN is typically 0 to 15% below the measured edge of absorption, by our tests."], "structure": {"cell": {"a": 6.095, "c": 16.528}, "sites": [["Ba", "2a", 0, 0, 0.25], ["Ba", "2b", 0, 0, 0], ["Ba", "4f", "1/3", "2/3", 0.1336], ["Ta", "4f", "1/3", "2/3", 0.6596], ["O", "6h", 0.4738, 0.046, 0.25], ["O", "12i", 0.1089, 0.3562, 0.6084]], "relaxed_in": "r²SCAN", "starting_structure": "a calculated one from the Materials Project"}, "values": {"r²SCAN_gap_without_the_coupling_eV": 4.59, "r²SCAN_gap_with_the_coupling_eV": 4.58, "valence_top_at": "M", "conduction_bottom_at": "M", "valence_spin_splitting_meV": 0, "valence_spin_splitting_coefficient_α_eV_Å": 0, "conduction_spin_splitting_meV": 0, "conduction_spin_splitting_coefficient_α_eV_Å": 0}, "ground_state": {"method": "r²SCAN", "program": "dft", "energy_above_hull_meV_per_atom": 0, "magnetic_order": "none"}, "notes_on_the_results": {"notes": ["Without the coupling, neither edge is a threefold level that lies clear of the other bands, so no split-off energy is given.", "The remaining notes are on the crystal's structure and ground state.", "The crystal's relaxation began in space group P2_1/c with 60 atoms in the primitive cell, and ended within 0.03 Å of the higher symmetry of space group P6_3/m."]}, "run_times": {"this_property": ["r²SCAN+SOC single point with band energies (30 atoms, 32 k-points, with a search for the band edges over many further k-points): 29 s on 16 vCPUs (AMD EPYC)."]}}